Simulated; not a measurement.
{"material": "Cd₀.₈₁₂₅Mg₀.₁₈₇₅Se/InAs₀.₆₈₇₅Sb₀.₃₁₂₅ on InAs(110)", "family": "junctions between semiconductors of different families", "design": {"substrate": "InAs", "face": "110", "first": "Cd0.8125Mg0.1875Se", "second": "InAs0.6875Sb0.3125"}, "junction": "Cd₀.₈₁₂₅Mg₀.₁₈₇₅Se/InAs₀.₆₈₇₅Sb₀.₃₁₂₅ on InAs(110)", "substrate": "InAs", "face": "110", "method": "VASP. Each layer is strained to the substrate's lattice and relaxed in r²SCAN+rVV10. Its band edges are HSE06's, plus the shift that spin–orbit coupling gives the valence edge in r²SCAN. A superlattice of the two, relaxed in r²SCAN, lines them up. An alloy's conduction edge is the centre of its lowest unfolded valley. Its valence edge comes from the centre of its cell's three top levels, split again by the standard three-band formula, with its parents' calculated splitting under this strain and the cell's own strength of spin–orbit coupling.", "check_against_measurements": {"summary": "Against 14 measured junctions between families, the barrier for holes missed by 0.38 eV on average and by up to 0.75. Ten have germanium or its tin alloy as one side, six of them from one laboratory, and all ten steps came out too large in size. Only two join a III–V to a II–VI, and both came out about 0.2 eV too small. The other two, with silicon and copper chloride, came out 0.6 eV too small, and silicon-rich layers were left out of these rules after that was seen. Ten were measured on (001), where the offset depends on the interface's make-up, and all were calculated on (110). Barriers for electrons missed by 0.34 on average, their changes were no better than predicting none, and the gaps weren't scored.", "properties": {"barrier for holes": {"bar": "missed, with values 0.38 eV off on average against a bar of 0.34, though its error in a change is 0.17 where predicting no change has 0.49", "least_change_taken_as_resolved": "0.65 eV"}}, "failed": {"barrier for electrons": "an error in a change of 0.34 eV, against a bar of 0.17 and 0.33 for predicting no change"}}, "limits": "The atoms are at rest and the interfaces abrupt. Each layer is taken as coherent and uniform, whether or not it could be grown so. This method's gaps are mostly too small, by up to about 0.3 eV in cubic III–V compounds, 0.5 in cubic II–VI ones and 0.9 in ZnO, so it can close a narrow gap that is really open. Real interfaces between families mix and dope each other, which is left out. Against the centre of the top levels in cells of 256 atoms, in r²SCAN without spin–orbit coupling, an alloy's valence edge was mostly within 0.04 eV, but up to 0.12 too low in alloys of very unlike anions, whose highest, partly localised level lay up to 0.18 above it. The small cell also mixes the valleys, so the conduction edge can lie 0.3 eV above the cell's lowest level, and is then uncertain by about 0.1.", "definition": "A barrier is the step in energy that a carrier meets in passing from the first layer into the second, as the mean of the superlattice's two interfaces. For electrons it is the second layer's conduction edge less the first's, and for holes the first layer's valence edge less the second's.", "barriers_eV": {"HSE06": {"electrons": -0.254, "holes": -1.372}, "HSE06 with spin–orbit coupling": {"electrons": -0.254, "holes": -1.407}}, "alignment_as_calculated": "of type I, with both carriers in the second layer, though its smaller barrier is near enough to zero for the method's error to change the type", "first_layer": {"material": "Cd0.8125Mg0.1875Se", "cell": "one special quasirandom structure of 32 atoms", "unstrained_a_by_Vegards_law_A": 6.081, "mean_strain_in_plane_percent": 0.08, "strain_along_growth_axis_percent": -0.1, "mean_tensile_stress_in_plane_GPa": 0.1, "mean_bond_lengths_A": {"Cd–Se": 2.649, "Mg–Se": 2.572}, "band_gap_eV": {"HSE06": 1.851, "HSE06 with spin–orbit coupling": 1.739}, "HSE06_valleys_above_conduction_edge_eV": {"Γ": [0.0], "L": [1.74, 1.74, 1.75, 1.75], "X": [2.18, 2.17, 2.16], "Δ": [2.3, 2.29, 2.27]}, "splitting_of_top_two_valence_bands_from_its_parents_under_this_strain_eV": 0.005, "small_cells_own_highest_level_above_the_valence_edge_eV": 0.006, "structure_before_relaxing": {"cell_A": [[8.607, 0.0, 0.0], [0.0, 12.172, 0.0], [0.0, 0.0, 8.596]], "symbols": ["Cd", "Se", "Cd", "Se", "Cd", "Se", "Cd", "Se", "Cd", "Se", "Cd", "Se", "Cd", "Se", "Cd", "Se", "Cd", "Se", "Cd", "Se", "Mg", "Se", "Mg", "Se", "Cd", "Se", "Cd", "Se", "Mg", "Se", "Cd", "Se"], "positions_A": [[0.0, 0.0, 1.074], [0.0, 1.522, 3.223], [2.152, 3.043, 3.223], [2.152, 4.564, 1.074], [0.0, 0.0, 5.372], [0.0, 1.522, 7.521], [2.152, 3.043, 7.521], [2.152, 4.564, 5.372], [0.0, 6.086, 1.074], [0.0, 7.608, 3.223], [2.152, 9.129, 3.223], [2.152, 10.65, 1.074], [0.0, 6.086, 5.372], [0.0, 7.608, 7.521], [2.152, 9.129, 7.521], [2.152, 10.65, 5.372], [4.303, 0.0, 1.074], [4.303, 1.522, 3.223], [6.455, 3.043, 3.223], [6.455, 4.564, 1.074], [4.303, 0.0, 5.372], [4.303, 1.522, 7.521], [6.455, 3.043, 7.521], [6.455, 4.564, 5.372], [4.303, 6.086, 1.074], [4.303, 7.608, 3.223], [6.455, 9.129, 3.223], [6.455, 10.65, 1.074], [4.303, 6.086, 5.372], [4.303, 7.608, 7.521], [6.455, 9.129, 7.521], [6.455, 10.65, 5.372]]}, "structure_after_relaxing": {"cell_A": [[8.607, 0.0, 0.0], [0.0, 12.172, 0.0], [0.0, 0.0, 8.591]], "symbols": ["Cd", "Se", "Cd", "Se", "Cd", "Se", "Cd", "Se", "Cd", "Se", "Cd", "Se", "Cd", "Se", "Cd", "Se", "Cd", "Se", "Cd", "Se", "Mg", "Se", "Mg", "Se", "Cd", "Se", "Cd", "Se", "Mg", "Se", "Cd", "Se"], "positions_A": [[-0.003, 0.019, 1.056], [-0.0, 1.534, 3.227], [2.174, 3.037, 3.238], [2.161, 4.548, 1.07], [-0.007, 0.002, 5.384], [-0.06, 1.586, 7.509], [2.167, 3.022, 7.497], [2.202, 4.605, 5.37], [-0.007, 6.065, 1.07], [0.001, 7.605, 3.224], [2.168, 9.131, 3.234], [2.158, 10.658, 1.068], [-0.014, 6.053, 5.37], [0.003, 7.61, 7.511], [2.168, 9.128, 7.501], [2.198, 10.704, 5.373], [4.314, 0.025, 1.056], [4.309, 1.473, 3.274], [6.438, 3.052, 3.244], [6.451, 4.513, 1.032], [4.304, 0.006, 5.383], [4.36, 1.525, 7.46], [6.429, 3.062, 7.503], [6.393, 4.572, 5.421], [4.316, 6.083, 1.077], [4.305, 7.558, 3.277], [6.442, 9.125, 3.236], [6.456, 10.643, 1.071], [4.305, 6.081, 5.383], [4.305, 7.565, 7.474], [6.444, 9.125, 7.499], [6.402, 10.694, 5.369]]}}, "second_layer": {"material": "InAs0.6875Sb0.3125", "cell": "one special quasirandom structure of 32 atoms", "unstrained_a_by_Vegards_law_A": 6.224, "mean_strain_in_plane_percent": -2.22, "strain_along_growth_axis_percent": 1.76, "mean_tensile_stress_in_plane_GPa": -2.4, "mean_bond_lengths_A": {"In–As": 2.632, "In–Sb": 2.766}, "band_gap_eV": {"HSE06": 0.225, "HSE06 with spin–orbit coupling": 0.079}, "HSE06_valleys_above_conduction_edge_eV": {"Γ": [0.0], "L": [1.19, 1.19, 0.84, 0.82], "X": [1.61, 1.61, 1.32], "Δ": [1.65, 1.65, 1.38]}, "splitting_of_top_two_valence_bands_from_its_parents_under_this_strain_eV": 0.146, "small_cells_own_highest_level_above_the_valence_edge_eV": 0.009, "structure_before_relaxing": {"cell_A": [[8.607, 0.0, 0.0], [0.0, 12.172, 0.0], [0.0, 0.0, 8.921]], "symbols": ["In", "As", "In", "As", "In", "Sb", "In", "As", "In", "As", "In", "As", "In", "As", "In", "Sb", "In", "As", "In", "As", "In", "As", "In", "As", "In", "As", "In", "Sb", "In", "Sb", "In", "Sb"], "positions_A": [[0.0, 0.0, 1.115], [0.0, 1.522, 3.345], [2.152, 3.043, 3.345], [2.152, 4.564, 1.115], [0.0, 0.0, 5.576], [0.0, 1.522, 7.806], [2.152, 3.043, 7.806], [2.152, 4.564, 5.576], [0.0, 6.086, 1.115], [0.0, 7.608, 3.345], [2.152, 9.129, 3.345], [2.152, 10.65, 1.115], [0.0, 6.086, 5.576], [0.0, 7.608, 7.806], [2.152, 9.129, 7.806], [2.152, 10.65, 5.576], [4.303, 0.0, 1.115], [4.303, 1.522, 3.345], [6.455, 3.043, 3.345], [6.455, 4.564, 1.115], [4.303, 0.0, 5.576], [4.303, 1.522, 7.806], [6.455, 3.043, 7.806], [6.455, 4.564, 5.576], [4.303, 6.086, 1.115], [4.303, 7.608, 3.345], [6.455, 9.129, 3.345], [6.455, 10.65, 1.115], [4.303, 6.086, 5.576], [4.303, 7.608, 7.806], [6.455, 9.129, 7.806], [6.455, 10.65, 5.576]]}, "structure_after_relaxing": {"cell_A": [[8.607, 0.0, 0.0], [0.0, 12.172, 0.0], [0.0, 0.0, 8.957]], "symbols": ["In", "As", "In", "As", "In", "Sb", "In", "As", "In", "As", "In", "As", "In", "As", "In", "Sb", "In", "As", "In", "As", "In", "As", "In", "As", "In", "As", "In", "Sb", "In", "Sb", "In", "Sb"], "positions_A": [[0.087, 0.042, 1.234], [0.013, 1.606, 3.329], [2.151, 3.1, 3.356], [2.148, 4.541, 1.147], [0.002, 0.136, 5.473], [0.008, 1.561, 7.854], [2.227, 3.191, 7.837], [2.149, 4.539, 5.568], [-0.0, 6.052, 1.124], [0.022, 7.495, 3.345], [2.155, 9.047, 3.275], [2.161, 10.635, 1.164], [0.015, 6.072, 5.595], [0.034, 7.493, 7.853], [2.062, 9.157, 7.942], [2.156, 10.62, 5.574], [4.222, 0.107, 1.124], [4.289, 1.58, 3.344], [6.455, 3.078, 3.345], [6.459, 4.54, 1.147], [4.292, 0.194, 5.604], [4.284, 1.586, 7.86], [6.37, 3.168, 7.847], [6.457, 4.545, 5.568], [4.304, 6.003, 1.216], [4.277, 7.507, 3.342], [6.448, 8.952, 3.356], [6.449, 10.626, 1.154], [4.29, 6.026, 5.496], [4.288, 7.514, 7.848], [6.565, 9.067, 7.835], [6.444, 10.631, 5.559]]}}, "superlattice_before_relaxing": {"cell_A": [[8.607, 0.0, 0.0], [0.0, 12.172, 0.0], [0.0, 0.0, 35.097]], "symbols": ["Cd", "Se", "Cd", "Se", "Cd", "Se", "Cd", "Se", "Cd", "Se", "Cd", "Se", "Cd", "Se", "Cd", "Se", "Cd", "Se", "Cd", "Se", "Mg", "Se", "Mg", "Se", "Cd", "Se", "Cd", "Se", "Mg", "Se", "Cd", "Se", "Cd", "Se", "Cd", "Se", "Cd", "Se", "Cd", "Se", "Cd", "Se", "Cd", "Se", "Cd", "Se", "Cd", "Se", "Cd", "Se", "Cd", "Se", "Mg", "Se", "Mg", "Se", "Cd", "Se", "Cd", "Se", "Mg", "Se", "Cd", "Se", "In", "As", "In", "As", "In", "Sb", "In", "As", "In", "As", "In", "As", "In", "As", "In", "Sb", "In", "As", "In", "As", "In", "As", "In", "As", "In", "As", "In", "Sb", "In", "Sb", "In", "Sb", "In", "As", "In", "As", "In", "Sb", "In", "As", "In", "As", "In", "As", "In", "As", "In", "Sb", "In", "As", "In", "As", "In", "As", "In", "As", "In", "As", "In", "Sb", "In", "Sb", "In", "Sb"], "positions_A": [[8.604, 0.019, 1.056], [8.607, 1.534, 3.227], [2.174, 3.037, 3.238], [2.161, 4.548, 1.07], [8.6, 0.002, 5.384], [8.547, 1.586, 7.509], [2.167, 3.022, 7.497], [2.202, 4.605, 5.37], [8.6, 6.065, 1.07], [0.001, 7.605, 3.224], [2.168, 9.131, 3.234], [2.158, 10.658, 1.068], [8.593, 6.053, 5.37], [0.003, 7.61, 7.511], [2.168, 9.128, 7.501], [2.198, 10.704, 5.373], [4.314, 0.025, 1.056], [4.309, 1.473, 3.274], [6.438, 3.052, 3.244], [6.451, 4.513, 1.032], [4.304, 0.006, 5.383], [4.36, 1.525, 7.46], [6.429, 3.062, 7.503], [6.393, 4.572, 5.421], [4.316, 6.083, 1.077], [4.305, 7.558, 3.277], [6.442, 9.125, 3.236], [6.456, 10.643, 1.071], [4.305, 6.081, 5.383], [4.305, 7.565, 7.474], [6.444, 9.125, 7.499], [6.402, 10.694, 5.369], [8.604, 0.019, 9.647], [8.607, 1.534, 11.818], [2.174, 3.037, 11.829], [2.161, 4.548, 9.661], [8.6, 0.002, 13.976], [8.547, 1.586, 16.101], [2.167, 3.022, 16.088], [2.202, 4.605, 13.962], [8.6, 6.065, 9.661], [0.001, 7.605, 11.815], [2.168, 9.131, 11.826], [2.158, 10.658, 9.659], [8.593, 6.053, 13.961], [0.003, 7.61, 16.102], [2.168, 9.128, 16.093], [2.198, 10.704, 13.964], [4.314, 0.025, 9.647], [4.309, 1.473, 11.865], [6.438, 3.052, 11.836], [6.451, 4.513, 9.624], [4.304, 0.006, 13.974], [4.36, 1.525, 16.051], [6.429, 3.062, 16.094], [6.393, 4.572, 14.012], [4.316, 6.083, 9.669], [4.305, 7.558, 11.869], [6.442, 9.125, 11.827], [6.456, 10.643, 9.662], [4.305, 6.081, 13.974], [4.305, 7.565, 16.065], [6.444, 9.125, 16.09], [6.402, 10.694, 13.96], [0.087, 0.042, 18.417], [0.013, 1.606, 20.512], [2.151, 3.1, 20.539], [2.148, 4.541, 18.33], [0.002, 0.136, 22.655], [0.008, 1.561, 25.036], [2.227, 3.191, 25.019], [2.149, 4.539, 22.75], [8.607, 6.052, 18.306], [0.022, 7.495, 20.528], [2.155, 9.047, 20.458], [2.161, 10.635, 18.347], [0.015, 6.072, 22.777], [0.034, 7.493, 25.035], [2.062, 9.157, 25.125], [2.156, 10.62, 22.757], [4.222, 0.107, 18.306], [4.289, 1.58, 20.526], [6.455, 3.078, 20.528], [6.459, 4.54, 18.33], [4.292, 0.194, 22.787], [4.284, 1.586, 25.043], [6.37, 3.168, 25.03], [6.457, 4.545, 22.751], [4.304, 6.003, 18.399], [4.277, 7.507, 20.525], [6.448, 8.952, 20.538], [6.449, 10.626, 18.337], [4.29, 6.026, 22.679], [4.288, 7.514, 25.031], [6.565, 9.067, 25.017], [6.444, 10.631, 22.741], [0.087, 0.042, 27.374], [0.013, 1.606, 29.469], [2.151, 3.1, 29.496], [2.148, 4.541, 27.287], [0.002, 0.136, 31.612], [0.008, 1.561, 33.993], [2.227, 3.191, 33.976], [2.149, 4.539, 31.708], [8.607, 6.052, 27.263], [0.022, 7.495, 29.485], [2.155, 9.047, 29.415], [2.161, 10.635, 27.304], [0.015, 6.072, 31.734], [0.034, 7.493, 33.993], [2.062, 9.157, 34.082], [2.156, 10.62, 31.714], [4.222, 0.107, 27.263], [4.289, 1.58, 29.484], [6.455, 3.078, 29.485], [6.459, 4.54, 27.287], [4.292, 0.194, 31.744], [4.284, 1.586, 34.0], [6.37, 3.168, 33.987], [6.457, 4.545, 31.708], [4.304, 6.003, 27.356], [4.277, 7.507, 29.482], [6.448, 8.952, 29.496], [6.449, 10.626, 27.294], [4.29, 6.026, 31.636], [4.288, 7.514, 33.988], [6.565, 9.067, 33.974], [6.444, 10.631, 31.698]]}, "superlattice_after_relaxing": {"cell_A": [[8.607, 0.0, 0.0], [0.0, 12.172, 0.0], [0.0, 0.0, 35.097]], "symbols": ["Cd", "Se", "Cd", "Se", "Cd", "Se", "Cd", "Se", "Cd", "Se", "Cd", "Se", "Cd", "Se", "Cd", "Se", "Cd", "Se", "Cd", "Se", "Mg", "Se", "Mg", "Se", "Cd", "Se", "Cd", "Se", "Mg", "Se", "Cd", "Se", "Cd", "Se", "Cd", "Se", "Cd", "Se", "Cd", "Se", "Cd", "Se", "Cd", "Se", "Cd", "Se", "Cd", "Se", "Cd", "Se", "Cd", "Se", "Mg", "Se", "Mg", "Se", "Cd", "Se", "Cd", "Se", "Mg", "Se", "Cd", "Se", "In", "As", "In", "As", "In", "Sb", "In", "As", "In", "As", "In", "As", "In", "As", "In", "Sb", "In", "As", "In", "As", "In", "As", "In", "As", "In", "As", "In", "Sb", "In", "Sb", "In", "Sb", "In", "As", "In", "As", "In", "Sb", "In", "As", "In", "As", "In", "As", "In", "As", "In", "Sb", "In", "As", "In", "As", "In", "As", "In", "As", "In", "As", "In", "Sb", "In", "Sb", "In", "Sb"], "positions_A": [[8.604, -0.06, 1.108], [8.603, 1.409, 3.308], [2.17, 2.897, 3.239], [2.138, 4.479, 1.1], [8.599, -0.116, 5.464], [8.553, 1.479, 7.572], [2.171, 2.919, 7.507], [2.201, 4.484, 5.366], [8.602, 6.071, 0.99], [-0.003, 7.501, 3.238], [2.166, 9.019, 3.281], [2.172, 10.575, 1.109], [8.589, 5.935, 5.382], [-0.001, 7.489, 7.532], [2.166, 9.011, 7.529], [2.204, 10.604, 5.41], [4.301, 0.04, 0.918], [4.302, 1.337, 3.259], [6.431, 2.908, 3.267], [6.466, 4.471, 1.106], [4.302, -0.09, 5.396], [4.36, 1.414, 7.482], [6.437, 2.932, 7.532], [6.395, 4.438, 5.447], [4.304, 6.003, 1.198], [4.3, 7.458, 3.402], [6.435, 9.008, 3.282], [6.43, 10.581, 1.132], [4.31, 5.936, 5.451], [4.299, 7.44, 7.52], [6.436, 9.001, 7.507], [6.393, 10.596, 5.397], [8.603, -0.095, 9.703], [8.599, 1.421, 11.871], [2.17, 2.915, 11.843], [2.154, 4.432, 9.681], [8.604, -0.124, 14.021], [8.587, 1.522, 16.124], [2.176, 3.053, 16.204], [2.207, 4.486, 13.969], [8.593, 5.954, 9.697], [-0.005, 7.487, 11.863], [2.166, 9.014, 11.855], [2.156, 10.543, 9.691], [8.603, 5.931, 14.014], [0.03, 7.518, 16.157], [2.17, 9.137, 16.206], [2.206, 10.595, 13.987], [4.307, -0.078, 9.684], [4.307, 1.359, 11.917], [6.433, 2.943, 11.863], [6.448, 4.392, 9.646], [4.296, -0.092, 14.039], [4.33, 1.456, 16.132], [6.438, 2.961, 16.145], [6.395, 4.454, 14.05], [4.313, 5.96, 9.713], [4.306, 7.442, 11.907], [6.438, 9.011, 11.804], [6.45, 10.537, 9.657], [4.303, 5.944, 13.984], [4.264, 7.463, 16.061], [6.432, 9.01, 16.03], [6.39, 10.6, 13.917], [0.07, 0.101, 18.39], [0.01, 1.734, 20.438], [2.156, 3.232, 20.531], [2.156, 4.606, 18.302], [0.007, 0.244, 22.572], [0.01, 1.664, 24.968], [2.224, 3.304, 25.005], [2.153, 4.663, 22.743], [8.584, 6.047, 18.399], [0.022, 7.609, 20.521], [2.155, 9.164, 20.404], [2.16, 10.723, 18.291], [0.018, 6.195, 22.765], [0.036, 7.62, 25.016], [2.065, 9.278, 25.1], [2.159, 10.722, 22.72], [4.246, 0.103, 18.47], [4.3, 1.716, 20.554], [6.456, 3.234, 20.496], [6.46, 4.539, 18.221], [4.297, 0.297, 22.784], [4.288, 1.706, 25.022], [6.377, 3.284, 24.994], [6.458, 4.676, 22.727], [4.333, 6.041, 18.327], [4.285, 7.616, 20.416], [6.454, 9.076, 20.488], [6.458, 10.655, 18.225], [4.29, 6.159, 22.6], [4.292, 7.636, 24.972], [6.569, 9.193, 25.01], [6.449, 10.734, 22.714], [0.086, 0.161, 27.322], [0.019, 1.725, 29.422], [2.153, 3.232, 29.478], [2.148, 4.666, 27.264], [0.002, 0.265, 31.57], [-0.005, 1.584, 34.001], [2.218, 3.19, 33.866], [2.144, 4.675, 31.692], [8.607, 6.175, 27.235], [0.025, 7.623, 29.447], [2.162, 9.171, 29.393], [2.163, 10.756, 27.277], [0.008, 6.216, 31.697], [-0.0, 7.585, 33.961], [2.075, 9.149, 33.969], [2.16, 10.746, 31.689], [4.224, 0.224, 27.23], [4.287, 1.707, 29.436], [6.457, 3.196, 29.443], [6.462, 4.66, 27.248], [4.3, 0.321, 31.681], [4.308, 1.655, 33.944], [6.39, 3.208, 33.846], [6.461, 4.679, 31.651], [4.308, 6.127, 27.306], [4.277, 7.616, 29.45], [6.444, 9.068, 29.52], [6.448, 10.737, 27.302], [4.294, 6.166, 31.629], [4.311, 7.55, 34.039], [6.539, 9.159, 33.998], [6.447, 10.751, 31.729]]}, "run_times": ["r²SCAN+rVV10 relaxation of a strained layer in VASP, 2 runs (32 atoms): 2,296 to 2,738 s each on 16 vCPUs (AMD EPYC, Intel Xeon).", "r²SCAN and HSE06 levels of a strained layer in VASP, 2 runs (32 atoms): 1,948 to 4,082 s each on 16 vCPUs (AMD EPYC).", "r²SCAN levels of a strained layer, without and with spin–orbit coupling, in VASP, 2 runs (32 atoms): 928 to 1,041 s each on 16 vCPUs (AMD EPYC).", "r²SCAN relaxation of the superlattice in VASP, 2 runs (128 atoms): 3,065 to 4,428 s each on 60 vCPUs (AMD EPYC)."]}